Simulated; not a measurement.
{"formula": "BaAmO3", "space_group": "Imma", "property": "effective masses", "method": {"name": "r²SCAN without spin–orbit coupling or phonons, as the bare bands' conductivity masses, averaged over each edge's carriers at 300 K", "program": "The DFT code and BoltzTraP2 26.3.1"}, "notes": ["A carrier's mass is the harmonic mean over directions.", "The distance to the next band is the least at one k-point, among the states within 0.1 eV of the edge.", "The masses are averaged over magnetic domains.", "A density-of-states mass is that of one band with both spins which would hold as many carriers.", "The moments are held in their order, which a real crystal may have lost at 300 K. Another order, even of nearly the same energy, can halve or double a heavy mass.", "In reality an actinide's 5f bands are much changed by spin–orbit coupling and by correlation, which are left out, so the figures for any edge that is made of them are only a rough guide.", "Coordinates of k are in the reciprocal axes of the conventional cell.", "The remaining notes are on the crystal's structure and ground state.", "Nearly all the compounds of Am from which the hull is built are copies of like elements' compounds, so a missing competing phase is likelier than usual.", "A partly filled 5f shell has several states in r²SCAN, and a calculation can end in one that is up to 0.1 eV per atom above the lowest, with another gap and another ranking of the magnetic orders. In our tests against measurement, r²SCAN bound trivalent americium too weakly, by about 0.8 eV for each Am atom, and tetravalent by 0.4. So it can make americium divalent where it really isn't.", "r²SCAN puts the filled 5f levels of americium too high and the empty ones too low, so the real gap may be much wider than r²SCAN's, as it was by 1.5 to 2 eV in our tests of three dioxides.", "r²SCAN can choose the wrong magnetic order, or give one to a crystal that really has none."], "caution": "Some of these results are doubtful; see the notes after them.", "structure": {"cell": {"a": 6.183, "b": 8.633, "c": 6.253}, "sites": [["Ba", "4e", 0, 0.25, 0.4935], ["Am", "4a", 0, 0, 0], ["O", "4e", 0, 0.25, 0.9246], ["O", "8g", 0.25, 0.0413, 0.25]], "relaxed_in": "r²SCAN", "starting_structure": "a guess, made by putting other elements into another crystal's structure, with its cell estimated from like compounds, by learned potentials and a fit to DFT's volumes"}, "values": {"electron_mass_mₑ": 2.6, "electron_masses_by_direction_mₑ": {"along b": 2.1, "along a": 2.8, "along c": 3.1}, "electron_density_of_states_mass_mₑ": 1.9, "effective_density_of_conduction_states_at_300_K_per_cm3": 6.5e+19, "conduction_bottom_at": "Γ", "distance_to_the_next_conduction_band_of_its_spin_eV": 0.75, "distance_to_the_conduction_bottom_of_the_other_spin_eV": 2.02, "hole_mass_mₑ": 3.8, "hole_masses_by_direction_mₑ": {"along c": 2.2, "along a": 3.3, "along b": 33}, "hole_density_of_states_mass_mₑ": 7.9, "effective_density_of_valence_states_at_300_K_per_cm3": 5.6e+20, "valence_top_at": "zone-boundary point k = (0.5, 0, 0.5)", "distance_to_the_next_valence_band_of_its_spin_eV": 0.0, "distance_to_the_valence_top_of_the_other_spin_eV": 1.61}, "ground_state": {"method": "r²SCAN", "program": "dft", "energy_above_hull_meV_per_atom": 0, "magnetic_order": "ferromagnetic"}, "notes_on_the_results": {"notes": ["The gap of these bands, 0.27 eV, is well under HSE06's, 1.89, so their edges may be other states than the real ones, or have other shapes.", "The remaining notes are on the crystal's structure and ground state.", "The ground state's moments on americium are the spins alone, without the orbital moments that spin–orbit coupling brings. The real moments on americium, and their order, may be quite different, or they may vanish.", "A distortion to a lower symmetry strains the crystal by up to 0.5% and shifts atoms by up to 0.08 Å, which is averaged out in the structure that is given."], "on_the_method": {"known_error": "We have no test on magnets or on bands as narrow as its holes', whose masses depend strongly on the functional, and whose real carriers often hop as small polarons."}}, "run_times": {"this_property": ["r²SCAN single point with band energies, 6 runs (10 atoms, 6×6×6 k-mesh, spin-polarised): from 13 s (bands at 1 k-point) to 68 s (bands at 299 k-points) on 16 vCPUs (Intel Xeon), summing to 4.8 min.", "BoltzTraP2, band interpolation and Boltzmann transport (10 atoms, 5 bands, 612 irreducible k-points): 10 s on 4 vCPUs (AMD EPYC).", "Together these used 78 vCPU-minutes."]}}